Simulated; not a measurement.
{"formula": "WNi4Pt", "space_group": "F-43m", "property": "magnetocrystalline anisotropy and orbital moments", "method": {"name": "r²SCAN with spin–orbit coupling, by second variation with a local stand-in for r²SCAN's exchange–correlation kernel in the spins' response", "program": "dft", "known_error": "We haven't tested its orbital moments against measurements."}, "notes": ["Orbital moments are means over a site's atoms, within atomic spheres, in second variation, and positive where parallel to the atom's spin.", "The finest k-mesh has 512 points, with 51 empty bands and a smearing of 0.1 eV."], "caution": "The crystal's structure or ground state is in some doubt; see the notes after the results.", "structure": {"cell": {"a": 6.569}, "sites": [["W", "4a", 0, 0, 0], ["Ni", "16e", 0.6251, 0.6251, 0.6251], ["Pt", "4c", 0.25, 0.25, 0.25]], "relaxed_in": "r²SCAN", "starting_structure": "a calculated one from the Alexandria database"}, "values": {"anisotropy_constant_MJ_per_m3": null, "spin_magnetisation_T": 0.2, "orbital_moments_μB": {"spins along a": {"W": 0.015, "Ni": 0.017}}}, "ground_state": {"method": "r²SCAN", "program": "dft", "energy_above_hull_meV_per_atom": 22, "magnetic_order": "ferromagnetic"}, "notes_on_the_results": {"notes": ["Spin–orbit coupling is added to the collinear state by second variation. In r²SCAN the spin moments within atomic spheres are Ni 0.34 μB.", "The crystal and its order are cubic, so to second order in the coupling no direction is favoured. The fourth-order constant that is left isn't calculated. In a metal it is usually some hundredths of a MJ/m³, but can be much more where an atom has a large orbital moment.", "The remaining notes are on the crystal's structure and ground state.", "DFT often gives a metal weak moments that the real one lacks, so this one's may not be real."]}, "run_times": {"this_property": ["r²SCAN single point with force-theorem magnetic anisotropy (6 atoms, 8×8×8 k-mesh, spin-polarised): 34 s on 4 vCPUs (AMD EPYC)."]}}